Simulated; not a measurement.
{"formula": "Ba3Dy4O9", "space_group": "R32", "property": "refractive index and optical absorption", "method": {"name": "r²SCAN by independent particles, moved to HSE06's gap, without excitons, local fields, phonons or spin–orbit coupling", "program": "our DFT code"}, "notes": ["The 4f electrons of Dy are held in the core, so every transition from or to them is missing, and the real crystal can absorb light below these onsets.", "The remaining notes are on the crystal's structure and ground state.", "A measured crystal that otherwise matches it is reported with a distortion to a lower symmetry, which the calculated one lacks.", "Dy is calculated as trivalent, with its 4f electrons held in the core, so their moment and levels are left out. Its PAW file is pslibrary's, regenerated with an added f projector that was set by agreement with VASP.", "The gap in r²SCAN is usually too narrow, but the 4f levels that are left out, above all Pr's and Tb's, can really lie inside a wide gap, and make the real one narrower still."], "values": {"refractive_index_at_long_wavelengths": 1.94, "electronic_permittivity": 3.75, "refractive_index_at_589_nm": 1.97, "refractive_index_at_589_nm_by_polarisation": {"across c": 1.96, "along c": 1.99}, "birefringence_at_long_wavelengths": 0.023, "birefringence_at_589_nm": 0.027, "abbe_number": 36, "onset_of_direct_absorption_at_1_per_μm_eV": 4.87, "onset_above_band_gap_eV": 0.16, "onset_of_direct_absorption_at_10_per_μm_eV": 5.13, "direct_absorption_at_589_nm_per_μm": 0, "efficiency_of_an_ideal_solar_cell_0.5_μm_thick_by_direct_absorption_percent": 0.0}, "structure": {"cell": {"a": 6.094, "c": 25.412}, "sites": [["Ba", "3a", 0, 0, 0], ["Ba", "6c", 0, 0, 0.4171], ["Dy", "6c", 0, 0, 0.1565], ["Dy", "6c", 0, 0, 0.2819], ["O", "9d", 0.5647, 0, 0], ["O", "18f", 0.0138, 0.4445, 0.4439]], "relaxed_in": "r²SCAN", "starting_structure": "a measured one from the Crystallography Open Database"}, "ground_state": {"method": "r²SCAN", "program": "our DFT code", "energy_above_hull_meV_per_atom": 21, "magnetic_order_without_4f_moments": "none"}, "notes_on_the_results": {"notes": ["Every transition is moved up by 0.92 eV, which makes the least direct gap 4.71 eV, as in HSE06. That is also its band gap.", "The transition across r²SCAN's least direct gap, at Γ, is weak: its Kane energy 2|p|²/m is 0.85 eV, as a mean over polarisations (0.00 across c and 2.6 along c). The first transition at that point whose mean Kane energy is 1 eV or more lies 1.40 eV higher.", "Some polarisation reaches 1 per μm at 4.74 eV, and at 4.98 eV all of them do, a spread of 0.24 eV. By axis, it is first reached at 4.98 eV across c and 4.74 eV along c.", "Up to 12 eV, the mean ε₂, smoothed, has peaks of 0.97 at 5.3 eV, 4.7 at 7.3 eV, 4.8 at 8.3 eV and 5.0 at 9.4 eV.", "The onsets share the error of HSE06's gap. In our tests on crystals other than halides to which it gave 4 to 6 eV, HSE06 missed 14 measured band gaps by 0.4 eV on average, nearly always too narrow, and 28 edges of absorption by as much, either way.", "The remaining notes are on the crystal's structure and ground state.", "The crystal's relaxation began in space group R3 with 16 atoms in the primitive cell, and ended within 0.03 Å of the higher symmetry of space group R32."], "on_the_method": {"known_error": "We have no test with 4f electrons held in the core, and in our tests on 54 other crystals with direct gaps over 1.2 eV, it missed the refractive index measured below the gap by 3% on average."}}, "run_times": {"this_property": ["Our DFT code, HSE06 single point with band energies (16 atoms, 25 k-points, bands at 7 k-points): 2.9 min on 16 vCPUs (AMD EPYC).", "Our DFT code, r²SCAN single point with independent-particle optics, 2 runs (16 atoms, 81 k-points): 28 s (1 k-point for the optics, 66 empty bands) and 7.0 min (91 empty bands) on 4 vCPUs (AMD EPYC).", "Together these used 76 vCPU-minutes."]}}